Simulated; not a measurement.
{"property": "binding of a point defect to a dislocation", "host": "AlN", "host_structure": "wurtzite", "dislocation": "threading screw (c-type) dislocation", "burgers_vector": "[0001], 4.98 Å long", "line": "[0001]", "form": "a bonding from a further search", "defect": "As in place of N", "series": ["Substitutes for N, and its vacancy, at the threading screw (c-type) dislocation in AlN, by defect", "As in place of N at the dislocations of AlN, by dislocation"], "definition": "The defect's energy in the perfect crystal less that at its best place found at the core, each over the same cell without it, so that a positive value means attraction. The defect is defined by the atoms added and removed, and may take any shape. The main value has the Fermi level at the middle of each method's own gap, and on each side the charge that HSE06 makes stable there, among those found. The cores' own bands keep their filling.", "cell": "A periodic cell of 672 atoms, 10.0 Å long along the line, has two straight dislocations of opposite sign. Each lies 19 Å from the nearest other, and the cell was strained to cancel its mean stress, except along the line. One dislocation takes the defect.", "method": "Plane-wave PAW DFT in our DFT code, at 0 K, with no vibrations or spin–orbit coupling. Every run has a cutoff of 330 eV (the middle of its fade, and below the program's default for many elements) and Gaussian smearing of 0.01 eV. r²SCAN relaxed the structures, at its own lattice. The values in HSE06 and a dielectric-dependent r²SCAN hybrid (23.6% exact exchange, which is 1/ε∞ in r²SCAN) are single points on those. Each supercell's energy follows our DFT code's search for lower electronic states, magnetic ones included. The reference is a perfect supercell of 672 atoms with the same length along the line. Forces are under 0.02 eV/Å, at the k-point (¼, ¼, ¼). Charged cells have Kumagai and Oba's correction, with r²SCAN's static permittivity (a mean of 8.2), and the two cells are aligned by the potential at the atoms farthest from the cores. A charge counts only where our own test finds its carriers bound to the defect, and not spread through the cell or along a core. A carrier that only a hybrid's own relaxation would trap is missed.", "search": "At the core the learned potential PET-MAD made 62 relaxations, from unlike sites and from random leaps. At each charge of the main search another learned potential relaxed 42 starts. DFT relaxed 21 structures: the lowest of those and some sites picked for their strain or bonding, and at other charges its own lowest and some with a bond opened. The perfect crystal was searched likewise, with 11 in DFT, some from forms that were found in another supercell. At the charge +2 in the perfect crystal, r²SCAN's lowest state is a triplet, but the energy in HSE06 is that of another structure (1 N + 4 Al at 2.11–2.50 Å), which in r²SCAN has no net spin and lies 0.16 eV higher.", "known_errors": "This kind of calculation missed its small check against measurements. In Si, r²SCAN binds neutral O 44% and neutral B 90% more strongly than measured, and neutral Au 53% more weakly, though measurements average over sites. A weaker check of sites, mostly against images of nitride alloys, passed with 9 of 10: in eight cases in GaN, AlN and diamond (four from one experiment) r²SCAN puts the solute on the observed side of the core, as its size alone would, and in GaN it picks the dislocation that gathers more Al, but not the one that gathers more Mg. Binding energies in other hosts, and the charge levels, are unchecked. In 15 repeats, a cell with 1.8 times the atoms changed r²SCAN's binding by 0.025 eV (3%) on average, and by up to 0.08 eV (20%) for a charged dopant in GaAs. In 5, a longer line changed it by 0.016 eV (1%) on average. In 29 random cases, two searches from different seeds, one twice as wide and neither with exchanges of atoms, gave main values within 0.05 eV in 25. For a vacancy and an interstitial in SiC they differed by 0.6 and 0.7 eV (19 and 66%). In 6 cases the energy at some charge differed by over 0.1 eV, so the other charges and the levels are less sure. On 67 bindings in 14 semiconductors, r²SCAN in VASP differed by 0.024 eV (2%) on average, and at most by 0.18 eV (43%), for Cu in InP. That leaves out five in which VASP ended in another spin state, and those in which it gave no value. In 58 tests of r²SCAN, PBEsol and RPBE on small cells, these settings gave forces within 0.5% of those at 600 eV with the default cores.", "doubts": ["Some of these results are doubtful; see the notes after them."], "charge": {"at_the_core": 0, "in_the_perfect_crystal": 0}, "binding_energy_eV": {"r²SCAN": 5.24, "HSE06": 5.27, "dielectric-dependent r²SCAN hybrid": 5.34}, "agreement": "All find attraction. They span 0.10 eV, or 2% of their mean size.", "by_charge": {"+3": {"r²SCAN at the core": "not calculated", "r²SCAN in the perfect crystal": "1 N + 1 Al at 2.00–2.29 Å, 1.0 μB, and metastable, as freeing carriers to a band gains 0.41 eV"}, "+2": {"r²SCAN at the core": "6 Al + 2 N at 2.46–2.97 Å, 0.0 μB", "r²SCAN in the perfect crystal": "4 Al at 2.30–2.47 Å, 2.0 μB", "binding_eV": {"r²SCAN": 7.85, "HSE06": 8.1}}, "+1": {"r²SCAN at the core": "6 Al + 2 N at 2.47–2.98 Å, 1.0 μB", "r²SCAN in the perfect crystal": "4 Al at 2.27–2.45 Å, 1.0 μB", "binding_eV": {"r²SCAN": 5.97}}, "0": {"r²SCAN at the core": "6 Al + 2 N at 2.47–2.98 Å, 0.0 μB", "r²SCAN in the perfect crystal": "4 Al at 2.23–2.27 Å, 0.0 μB", "binding_eV": {"r²SCAN": 5.24, "HSE06": 5.27}}, "−1": {"r²SCAN at the core": "4 Al + 2 N at 2.44–2.90 Å, 1.0 μB, but not stable while the clean core is neutral, so the core itself may hold these carriers", "r²SCAN in the perfect crystal": "not calculated"}, "−2": {"r²SCAN at the core": "4 Al + 1 N at 2.38–2.76 Å, 0.0 μB, but not stable while the clean core is neutral, so the core itself may hold these carriers", "r²SCAN in the perfect crystal": "not calculated"}}, "charge_levels": {"about": "Transitions between the charges that count, in eV above the perfect crystal's valence edge, so with no shallow, hydrogen-like ones. HSE06 has only the charges that r²SCAN makes stable, or nearly so, in or near its gap, at the core or in the crystal. The core's are given only within the window in which the clean core stays neutral, as judged by the clean array's bands and by opening or forming a bond to trap two carriers, with like trials of one. Here it's narrowed by a deeper trap, which separate runs found by relaxing a guest's charged form without the guest.", "r²SCAN": {"crystal's_gap": 4.91, "in_the_perfect_crystal": {"+2/+1": 0.06, "+1/0": 0.73}, "window": [1.14, 3.24], "at_the_core": {"+2/0": 1.7}, "binding_eV_with_the_Fermi_level_at_the_window's_ends": [6.36, 5.24]}, "HSE06": {"crystal's_gap": 5.59, "in_the_perfect_crystal": {"+3/+2": 0.22, "+2/+1": 0.63, "+1/0": 1.2}, "window": [1.78, 3.77], "at_the_core": {"+2/0": 2.33}, "binding_eV_with_the_Fermi_level_at_the_window's_ends": [6.38, 5.27]}}, "by_place": {"about": "r²SCAN's binding at each unlike place that it relaxed, with the charge 0 there and in the perfect crystal.", "columns": ["x from the core's middle (Å)", "y", "the clean site's volume (% over the crystal's)", "nearest atoms", "binding (eV)"], "rows": [[-0.8, -1.5, 24.5, "6 Al + 2 N at 2.47–2.98 Å", 5.24], [-2.4, 0.9, 5.2, "1 N at 1.96 Å", 4.84], [0.2, -0.4, 4.0, "1 N at 1.90 Å", 3.64], [-0.1, -0.1, 2.0, "1 N at 1.92 Å", 3.26], [-1.6, -1.4, -9.0, "2 N + 3 Al at 2.18–2.50 Å", 1.49], [9.3, 9.9, 0.2, "4 Al at 2.24–2.28 Å", 0.07, "between the dislocations"]]}, "structures_in_r²SCAN": {"about": "Of the main states. Atoms are given in Å from the guest, with z along the line, and at the core y normal to {1-100}. The crystal's nearest neighbours are 1.89 Å apart. A Löwdin charge depends on its basis, and suits only a comparison of the two places.", "clean_core": {"period_ang": 9.96, "in_9.96_ang_of_line": {"rings_of_3_4_5_or_7_atoms": {"4": 4}, "atoms_without_their_four_usual_neighbours": {"Al bonded to 3 N": 4, "N bonded to 3 Al": 4}}, "shortest_and_longest_bonds_ang": {"Al–N": [1.75, 2.12]}, "least_and_greatest_bond_angle_deg": [82, 162]}, "at_the_core": {"ang_from_the_core's_middle": 1.7, "clean_site's_Voronoi_volume_percent_over_the_crystal's": 24.5, "clean_site's_neighbours": {"Al": 3}, "electron's_potential_energy_at_the_clean_site_over_the_far_atoms'_eV": 0.49, "nearest_atoms": "6 Al + 2 N at 2.47–2.98 Å", "ang_off_its_site": 0.76, "host_atoms_that_moved_over_0.3_bonds": 1, "Lowdin_charge_e": -0.3, "moment_added_to_the_cell_muB": 0.0, "atoms": ["As 0.00 0.00 0.00", "Al -2.37 0.72 -0.06", "Al 2.38 -0.43 -0.53", "Al -0.68 -2.26 0.90", "Al 1.28 0.72 2.06", "Al -0.96 -0.19 -2.45", "Al 0.82 2.80 0.51", "N -2.25 0.47 1.89", "N 2.62 -0.36 1.37", "N 0.37 0.80 -3.00", "N -0.79 -2.07 -2.30", "Al -0.78 -0.54 3.14", "N 0.94 -3.10 0.60", "Al 0.78 -2.97 -1.31", "N 0.66 2.94 -1.45"]}, "in_the_perfect_crystal": {"nearest_atoms": "4 Al at 2.23–2.27 Å", "ang_off_its_site": 0.04, "host_atoms_that_moved_over_0.3_bonds": 0, "Lowdin_charge_e": -0.5, "moment_added_to_the_cell_muB": 0.0, "relaxation_volume_from_the_cell's_pressure_ang3": 17.6, "atoms": ["As 0.00 0.00 0.00", "Al 1.82 1.05 0.74", "Al -1.82 1.05 0.74", "Al 0.00 -2.11 0.74", "Al 0.00 0.00 -2.27", "Al 0.00 0.00 3.04", "N 1.61 0.93 -2.57", "N 0.00 -1.86 -2.57", "N -1.61 0.93 -2.57", "N 3.21 0.02 0.04", "N 1.59 -2.79 0.04", "N -3.21 0.02 0.04", "N -1.62 2.77 0.04", "N 1.62 2.77 0.04", "N -1.59 -2.79 0.04", "N 0.00 -1.87 2.61", "N -1.62 0.94 2.61", "N 1.62 0.94 2.61"]}}, "notes_on_the_results": {"doubts": ["Atoms over two bonds from the defect moved by up to 0.5 Å, so the core has shifted or been rebuilt, and the value holds for one defect in each 10 Å of line."]}, "run_times": ["r²SCAN relaxation of the host alone in the dipole's cell, with a search for lower electronic states, in our DFT code (672 atoms): 553 s on 16 vCPUs (AMD EPYC).", "a search of a defect's sites and shapes, with the learned potential PET-MAD, 2 runs (672 atoms): 262 to 356 s each on 16 vCPUs (AMD EPYC, Intel Xeon).", "r²SCAN relaxation of the defect in the dipole's cell, with a search for lower electronic states, in our DFT code, 21 runs (672 atoms): 24 to 84 s each on one H100.", "relaxations with a learned potential, and not DFT, 10 runs (672 atoms): 4 to 30 s each on one shared H100.", "r²SCAN relaxation of the host after the guest has left, in the dipole's cell, with a search for lower electronic states, in our DFT code, 8 runs (672 atoms): 24 to 41 s each on one H100.", "HSE06 single point of the defect in the dipole's cell, with a search for lower electronic states, in our DFT code, 2 runs (672 atoms): 45 to 46 s each on one H100.", "HSE06 single point of the host alone in the dipole's cell, with a search for lower electronic states, in our DFT code (672 atoms): 37 s on one H200.", "HSE06 single point of the defect in the dipole's cell, with a search for lower electronic states, in our DFT code (672 atoms): 1,823 s on 32 vCPUs (AMD EPYC 9755).", "r²SCAN relaxation of carriers that the clean core traps, in the dipole's cell, with a search for lower electronic states, in our DFT code, 11 runs (672 atoms): 645 to 8,561 s each on 16 vCPUs (AMD EPYC, Intel Xeon).", "r²SCAN relaxation of the host after the guest has left, in the dipole's cell, with a search for lower electronic states, in our DFT code, 3 runs (672 atoms): 529 to 1,340 s each on 16 vCPUs (AMD EPYC, Intel Xeon).", "HSE06 single point of carriers that the clean core traps, in the dipole's cell, with a search for lower electronic states, in our DFT code, 4 runs (672 atoms): 1,423 to 1,816 s each on 32 vCPUs (AMD EPYC 9755, Intel Xeon).", "dielectric-dependent r²SCAN hybrid single point of the defect in the dipole's cell, with a search for lower electronic states, in our DFT code (672 atoms): 58 s on one H100.", "dielectric-dependent r²SCAN hybrid single point of the host alone in the dipole's cell, with a search for lower electronic states, in our DFT code (672 atoms): 53 s on one H200.", "r²SCAN relaxation of the host alone in the perfect supercell, with a search for lower electronic states, in our DFT code (672 atoms): 371 s on 16 vCPUs (AMD EPYC).", "r²SCAN relaxation of the defect in the perfect supercell, with a search for lower electronic states, in our DFT code, 11 runs (672 atoms): 23 to 414 s each on one H100.", "HSE06 single point of the defect in the perfect supercell, with a search for lower electronic states, in our DFT code, 5 runs (672 atoms): 46 to 131 s each on one H100.", "HSE06 single point of the host alone in the perfect supercell, with a search for lower electronic states, in our DFT code (672 atoms): 45 s on one H200.", "dielectric-dependent r²SCAN hybrid single point of the defect in the perfect supercell, with a search for lower electronic states, in our DFT code (672 atoms): 59 s on one H100.", "dielectric-dependent r²SCAN hybrid single point of the host alone in the perfect supercell, with a search for lower electronic states, in our DFT code (672 atoms): 54 s on one H200."]}